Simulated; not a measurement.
{"formula": "Y6CoIn2", "space_group": "Fm-3m", "property": "Bader charges", "method": {"name": "r²SCAN, with Bader's analysis of the density", "program": "our DFT code", "known_error": "In our tests on over 100 crystals, our DFT code's and VASP's mean charges of an element differed by 0.01 e in the median, and by about 0.3 e at most, in perchlorates, where our DFT code's match a calculation with all the electrons."}, "notes": ["A Bader charge is not an oxidation state: in a salt it's usually smaller, and in an alloy it also counts how the atoms share the space.", "Our own script averages the atoms' charges, and gives any maximum of the density on a bond between two like atoms of a non-metal or metalloid to those atoms.", "Electrons between the atoms, as in an electride, count as an atom's unless the density has a maximum there.", "The remaining notes are on the crystal's structure and ground state.", "r²SCAN puts the magnetic metals Cr, Fe and Co too low in energy beside many of their compounds, so one that has been made can seem unstable, most of all where that element is among its competing phases.", "r²SCAN can give a metal moments that are too large, or that the real one lacks, and can choose the wrong order."], "caution": "The crystal's structure or ground state is in some doubt; see the notes after the results.", "values": {"mean_charges_e": {"Y": 1.17, "Co": -2.37, "In": -2.22}, "mean_basin_volumes_Å3": {"Y": 21.4, "Co": 26.8, "In": 48.5}, "electrons_outside_the_atoms_per_formula_unit": 0.2}, "structure": {"cell": {"a": 10.05}, "sites": [["Y", "24e", 0.2519, 0, 0], ["Co", "4a", 0, 0, 0], ["In", "8c", 0.25, 0.25, 0.25]], "relaxed_in": "r²SCAN", "starting_structure": "a calculated one from the Alexandria database"}, "ground_state": {"method": "r²SCAN", "program": "our DFT code", "energy_above_hull_meV_per_atom": 104, "magnetic_order": "ferrimagnetic", "kind_of_order_is_decided_in_this_method": false}, "notes_on_the_results": {"notes": ["The density has maxima away from the nuclei, whose 0.20 electrons per formula unit belong to no atom.", "The remaining notes are on the crystal's structure and ground state.", "The magnetic order is undecided, since the lowest states are too close to rank with confidence."]}, "run_times": {"this_property": ["Our DFT code, r²SCAN single point with Bader charges, 2 runs (9 atoms, 8×8×8 k-mesh, spin-polarised): 94 s to 1.8 min each on 4 vCPUs (Intel Xeon)."]}}